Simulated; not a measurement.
{"material": "amorphous SiO₂/largely crystalline HfO₂ with an oxide layer of 50% Nb and 50% Zr", "family": "dipole layers between amorphous silica and largely crystalline hafnia", "design": {"dopant": "Nb", "codopant": "Zr", "share": 50}, "added_cations_1e14_per_cm2": {"Nb": 3.63, "Zr": 3.63}, "method": "Learned potentials made this structure. NEP89 quenched the two films, and PET-MAD relaxed them, and then, with every mass set to 25 u, melted the middle of the stack at 5000 K, held it at 3200 K for 4.5 ps, cooled it to 1400 K in 9 ps and then to 100 K, and relaxed it. r²SCAN at 500 eV (PAW, Γ point, dipole correction) then relaxed it for up to 12 steps, towards 0.12 eV/Å. Atoms tagged 0 stayed where the potentials put them, and those tagged 2 moved as one body. The undoped stacks' and crystalline oxides' values were calculated beforehand in the DFT code, with the same PAW files. A threshold shift is the vacuum step of a blank, which is the same stack with a layer of HfO₂, less this stack's.", "check_against_measurements": "This method missed its check: for six elements, differences between mean shifts were 0.32 V off, where 0.25 was allowed and predicting no change gives 0.44. That supports a large change's direction, and not its size. The other quantities are unchecked. No measured shift was compared for Nb. No measured shift was compared for Zr.", "limits": "There is no silicon channel, gate metal or fixed charge, and the layer was put at the interface by hand. The potentials have no explicit long-range electrostatics. PET-MAD's energies favour large dipoles more than r²SCAN's do, so it probably exaggerates differences between layers. The slab's free faces can set its gap. The melt's height is fixed by an assumed volume for each oxide, which the added thickness mostly repeats.", "note": "This is one small glass. Its step scatters from glass to glass by 0.6 to 1.2 V, depending on the layer, so only the mean of many is a prediction. A state's shares are as the DFT code divides it among the atoms, and another division would give other shares.", "zero_of_the_shifts": "The blank only adds HfO₂ to HfO₂, which should shift nothing, yet its vacuum step lies 0.26 ± 0.05 V from that of the stack with no layer, for an unknown cause. So the zero of these shifts is unsure by about that much, and those from the blank were mostly more negative than the measured ones. This layer's mean shift is negative from the blank and positive from the stack with no layer, so the calculation doesn't show which way it moves a threshold.", "threshold_shift_of_all_cells_V": {"mean": -0.132, "standard_error": 0.067, "cells": 126, "mean_from_the_stack_with_no_layer": 0.133}, "r2SCAN": {"vacuum_step_hafnia_less_silica_eV": -1.164, "slab_gap_eV": 3.356, "highest_filled_state_shares": {"O": 0.95, "Si": 0.0, "Hf": 0.04, "Nb": 0.0, "Zr": 0.0}, "lowest_empty_state_shares": {"O": 0.35, "Si": 0.01, "Hf": 0.02, "Nb": 0.59, "Zr": 0.04}, "threshold_shift_V": -0.458, "largest_force_left_eV_per_angstrom": 0.068, "dopants": {"Nb": {"effective_coordination_number": 4.49, "oxygen_bond_angstrom": 1.893, "share_of_its_oxygens_on_Si": 0.21, "share_of_its_oxygens_on_Hf": 0.58}, "Zr": {"effective_coordination_number": 5.12, "oxygen_bond_angstrom": 2.073, "share_of_its_oxygens_on_Si": 0.11, "share_of_its_oxygens_on_Hf": 0.63}}, "Si_O_Si_bridges": 43, "oxygens_on_one_Si": 10, "O_O_bonds": 0}, "structure_from_the_learned_potentials": {"cell_angstrom": [10.5, 10.5, 29.0], "elements": "O Si O Si O O O Si Si Si Si O O O O O O O Si O O O O O O O O Si Si O O O Si Si Si Si O O O O O Si O Si Si O O Si O O O Si Si Si O O Si O O O O O O O O O O Si Si O O Si O O O O Hf O Hf O Hf O O O O O O O Hf O O O O Hf O Hf Hf Hf Hf Hf O O O O O O O O Hf Hf O O O O O O O O Hf Hf O O Hf O Hf O O Hf O Hf O Hf O O Hf O Hf O Hf Hf O Hf O O Nb O Zr O O O O O Nb O O O O O O O O O Nb O Zr O Zr O Nb Zr", "tags": "11100011011101111000110011011101001011001111000111100000000100000100000112211211111112122112122122112222121111211122211212222222211211212212112211111111111111111111111111", "positions_angstrom": [[7.467, 4.011, 11.404], [1.914, 2.992, 10.718], [6.338, 2.772, 9.41], [8.991, 2.382, 6.178], [5.299, 9.043, 7.077], [9.316, 6.219, 5.092], [4.1, 3.093, 14.072], [7.843, 0.931, 11.572], [4.609, 7.704, 7.66], [10.201, 2.688, 12.455], [3.744, 4.046, 12.768], [1.992, 7.956, 11.503], [9.418, 9.768, 7.44], [7.7, 10.066, 12.429], [6.81, 5.739, 9.399], [2.63, 3.958, 15.99], [4.207, 5.265, 9.46], [3.86, 3.095, 7.966], [1.38, 1.75, 6.537], [6.755, 5.609, 5.085], [0.484, 2.344, 11.054], [4.845, 7.696, 9.25], [10.026, 8.776, 5.091], [5.055, 3.831, 5.826], [4.904, 3.784, 11.667], [8.301, 1.038, 10.002], [8.08, 2.36, 7.532], [5.389, 6.309, 9.931], [8.719, 5.039, 11.469], [8.225, 6.35, 12.282], [10.437, 7.407, 7.29], [6.346, 1.598, 11.646], [5.292, 5.45, 5.758], [2.692, 6.386, 6.109], [2.592, 0.757, 9.218], [8.342, 5.941, 8.718], [6.791, 1.925, 14.211], [9.27, 5.376, 9.929], [0.071, 2.704, 6.45], [8.96, 0.892, 5.474], [1.923, 4.079, 9.518], [3.335, 2.622, 15.546], [9.364, 7.802, 15.757], [0.908, 9.042, 10.815], [9.948, 10.167, 5.941], [8.339, 5.241, 7.277], [8.464, 3.611, 5.259], [7.367, 1.642, 8.798], [1.775, 10.102, 9.978], [9.882, 4.295, 12.328], [2.34, 3.646, 12.128], [4.161, 2.634, 6.443], [5.199, 0.071, 7.592], [8.218, 5.172, 5.658], [0.951, 0.298, 5.939], [2.693, 2.35, 5.772], [10.4, 7.28, 5.659], [2.547, 5.174, 7.202], [3.906, 0.121, 8.57], [10.385, 8.457, 9.694], [8.208, 7.57, 8.559], [5.4, 6.366, 7.125], [3.919, 6.022, 5.075], [6.625, 0.3, 8.3], [1.715, 1.569, 8.1], [2.984, 1.835, 10.356], [4.995, 1.237, 6.466], [9.597, 8.398, 8.29], [3.162, 4.442, 8.53], [3.12, 7.67, 7.003], [1.366, 6.71, 5.257], [6.213, 3.085, 11.013], [5.64, 7.416, 15.157], [1.798, 9.751, 23.921], [1.8, 6.253, 23.925], [5.122, 8.273, 17.996], [9.455, 4.648, 19.813], [1.797, 2.75, 23.921], [6.737, 9.825, 18.583], [2.456, 1.24, 18.817], [4.048, 0.83, 19.814], [0.144, 6.289, 20.346], [10.208, 2.746, 20.181], [5.435, 6.312, 20.233], [5.254, 0.781, 18.204], [4.204, 4.503, 21.912], [7.785, 7.945, 18.152], [9.453, 4.509, 21.91], [2.949, 8.002, 23.497], [5.505, 9.705, 20.252], [0.247, 9.82, 20.235], [9.457, 8.001, 21.912], [2.168, 3.997, 18.776], [2.946, 1.001, 23.494], [6.724, 1.004, 22.108], [1.509, 10.002, 18.556], [0.363, 9.751, 22.392], [5.614, 6.253, 22.396], [4.139, 7.952, 19.767], [9.466, 7.933, 19.721], [9.45, 1.008, 21.909], [1.478, 4.503, 22.107], [9.49, 9.755, 23.86], [9.488, 2.756, 23.861], [0.679, 9.647, 15.047], [9.491, 6.253, 23.867], [4.8, 2.571, 16.342], [7.623, 8.28, 14.106], [0.325, 1.203, 15.524], [6.18, 2.692, 18.246], [6.728, 4.504, 22.106], [2.934, 6.468, 19.492], [7.657, 1.286, 18.696], [8.938, 0.199, 14.84], [4.2, 1.002, 21.911], [7.051, 6.252, 23.924], [4.241, 9.754, 23.869], [2.941, 9.524, 19.943], [4.441, 8.829, 15.991], [8.195, 1.003, 23.493], [10.399, 0.563, 17.849], [4.241, 6.25, 23.865], [8.2, 8.002, 23.496], [1.483, 8.002, 22.105], [2.946, 4.5, 23.495], [7.047, 2.755, 23.922], [6.731, 8.001, 22.107], [5.61, 2.754, 22.395], [7.049, 9.752, 23.922], [9.44, 0.928, 19.622], [0.201, 2.914, 16.556], [5.611, 9.752, 22.396], [4.94, 10.222, 14.723], [5.041, 2.691, 20.104], [0.361, 2.753, 22.392], [2.584, 9.026, 17.051], [8.198, 4.503, 23.495], [1.475, 1.002, 22.105], [6.496, 6.686, 13.215], [0.363, 6.254, 22.396], [7.548, 4.054, 19.137], [6.766, 5.889, 18.688], [4.206, 8.008, 21.914], [4.237, 2.752, 23.864], [2.278, 7.144, 13.207], [10.06, 5.079, 18.003], [3.766, 4.702, 19.721], [0.046, 9.544, 12.077], [0.582, 7.205, 13.823], [7.235, 3.263, 16.55], [0.259, 8.244, 18.137], [2.387, 1.346, 15.575], [6.168, 3.345, 15.1], [8.844, 1.858, 12.395], [1.415, 6.064, 16.335], [8.192, 6.33, 20.014], [5.47, 6.652, 11.528], [6.357, 4.906, 14.054], [7.194, 5.957, 16.691], [8.283, 9.666, 19.887], [3.459, 5.603, 13.187], [0.389, 2.22, 13.822], [7.537, 7.683, 16.17], [6.772, 9.558, 16.409], [0.938, 7.92, 16.254], [3.048, 8.085, 14.562], [9.648, 9.067, 13.811], [5.153, 4.587, 18.259], [1.144, 4.372, 17.223], [6.885, 10.414, 14.379]]}, "structure_after_r2SCAN": {"cell_angstrom": [10.5, 10.5, 29.0], "elements": "O Si O Si O O O Si Si Si Si O O O O O O O Si O O O O O O O O Si Si O O O Si Si Si Si O O O O O Si O Si Si O O Si O O O Si Si Si O O Si O O O O O O O O O O Si Si O O Si O O O O Hf O Hf O Hf O O O O O O O Hf O O O O Hf O Hf Hf Hf Hf Hf O O O O O O O O Hf Hf O O O O O O O O Hf Hf O O Hf O Hf O O Hf O Hf O Hf O O Hf O Hf O Hf Hf O Hf O O Nb O Zr O O O O O Nb O O O O O O O O O Nb O Zr O Zr O Nb Zr", "tags": "11100011011101111000110011011101001011001111000111100000000100000100000112211211111112122112122122112222121111211122211212222222211211212212112211111111111111111111111111", "positions_angstrom": [[7.534, 3.982, 11.354], [1.958, 2.987, 10.714], [6.354, 2.771, 9.368], [8.991, 2.382, 6.178], [5.299, 9.043, 7.077], [9.316, 6.219, 5.092], [4.266, 3.039, 13.964], [7.911, 0.924, 11.498], [4.609, 7.704, 7.66], [10.256, 2.668, 12.416], [3.836, 4.021, 12.714], [2.082, 7.899, 11.357], [9.418, 9.768, 7.44], [7.777, 10.041, 12.317], [6.815, 5.736, 9.397], [2.846, 3.931, 15.872], [4.206, 5.28, 9.445], [3.86, 3.095, 7.966], [1.38, 1.75, 6.537], [6.755, 5.609, 5.085], [0.528, 2.339, 11.013], [4.85, 7.704, 9.245], [10.026, 8.776, 5.091], [5.055, 3.831, 5.826], [4.96, 3.792, 11.575], [8.363, 1.048, 9.937], [8.08, 2.36, 7.532], [5.395, 6.315, 9.915], [8.778, 5.012, 11.426], [8.308, 6.349, 12.205], [10.437, 7.407, 7.29], [6.412, 1.585, 11.588], [5.292, 5.45, 5.758], [2.692, 6.386, 6.109], [2.6, 0.763, 9.204], [8.342, 5.941, 8.718], [6.959, 1.939, 14.111], [9.304, 5.353, 9.885], [0.071, 2.704, 6.45], [8.96, 0.892, 5.474], [1.938, 4.084, 9.528], [3.523, 2.575, 15.442], [9.566, 7.77, 15.634], [0.98, 8.995, 10.747], [9.948, 10.167, 5.941], [8.339, 5.241, 7.277], [8.464, 3.611, 5.259], [7.377, 1.636, 8.777], [1.783, 10.092, 9.914], [9.93, 4.275, 12.301], [2.407, 3.629, 12.12], [4.161, 2.634, 6.443], [5.199, 0.071, 7.592], [8.218, 5.172, 5.658], [0.951, 0.298, 5.939], [2.693, 2.35, 5.772], [10.4, 7.28, 5.659], [2.547, 5.174, 7.202], [3.906, 0.121, 8.57], [10.404, 8.421, 9.677], [8.208, 7.57, 8.559], [5.4, 6.366, 7.125], [3.919, 6.022, 5.075], [6.625, 0.3, 8.3], [1.715, 1.569, 8.1], [3.016, 1.825, 10.345], [4.995, 1.237, 6.466], [9.597, 8.398, 8.29], [3.162, 4.442, 8.53], [3.12, 7.67, 7.003], [1.366, 6.71, 5.257], [6.269, 3.075, 10.965], [5.817, 7.41, 15.048], [1.99, 9.775, 23.744], [1.992, 6.277, 23.749], [5.345, 8.276, 17.839], [9.665, 4.663, 19.635], [1.989, 2.774, 23.745], [6.956, 9.845, 18.437], [2.674, 1.237, 18.615], [4.25, 0.843, 19.636], [0.35, 6.313, 20.167], [10.414, 2.762, 20.004], [5.631, 6.332, 20.068], [5.474, 0.786, 18.049], [4.396, 4.527, 21.735], [7.993, 7.958, 18.01], [9.645, 4.532, 21.734], [3.141, 8.025, 23.32], [5.711, 9.719, 20.084], [0.457, 9.854, 20.06], [9.649, 8.024, 21.736], [2.367, 3.998, 18.645], [3.138, 1.025, 23.317], [6.916, 1.027, 21.932], [1.72, 10.0, 18.395], [0.555, 9.775, 22.215], [5.806, 6.276, 22.219], [4.339, 7.965, 19.598], [9.664, 7.941, 19.556], [9.642, 1.031, 21.732], [1.67, 4.527, 21.93], [9.682, 9.779, 23.683], [9.68, 2.779, 23.685], [0.865, 9.625, 14.95], [9.683, 6.276, 23.691], [4.988, 2.542, 16.234], [7.796, 8.282, 14.014], [0.489, 1.175, 15.454], [6.398, 2.705, 18.101], [6.92, 4.528, 21.929], [3.148, 6.484, 19.289], [7.879, 1.302, 18.525], [9.113, 0.176, 14.748], [4.392, 1.026, 21.735], [7.243, 6.276, 23.748], [4.433, 9.778, 23.693], [3.143, 9.537, 19.774], [4.619, 8.827, 15.857], [8.387, 1.027, 23.317], [10.606, 0.566, 17.669], [4.433, 6.274, 23.688], [8.392, 8.026, 23.319], [1.675, 8.026, 21.929], [3.138, 4.524, 23.319], [7.239, 2.778, 23.746], [6.923, 8.025, 21.931], [5.802, 2.778, 22.219], [7.241, 9.775, 23.746], [9.649, 0.948, 19.455], [0.41, 2.916, 16.435], [5.803, 9.775, 22.22], [5.126, 10.224, 14.61], [5.228, 2.715, 19.928], [0.553, 2.777, 22.216], [2.793, 8.996, 16.911], [8.39, 4.527, 23.318], [1.667, 1.026, 21.928], [6.593, 6.708, 13.138], [0.555, 6.278, 22.219], [7.76, 4.07, 18.976], [6.966, 5.902, 18.541], [4.398, 8.032, 21.738], [4.429, 2.776, 23.687], [2.451, 7.134, 13.071], [10.267, 5.109, 17.826], [3.977, 4.717, 19.549], [0.173, 9.528, 12.025], [0.778, 7.197, 13.733], [7.424, 3.291, 16.409], [0.458, 8.254, 17.983], [2.563, 1.306, 15.458], [6.322, 3.362, 14.983], [8.912, 1.823, 12.342], [1.664, 6.053, 16.174], [8.398, 6.337, 19.855], [5.486, 6.677, 11.506], [6.472, 4.913, 13.917], [7.391, 5.968, 16.543], [8.497, 9.69, 19.727], [3.579, 5.567, 13.156], [0.48, 2.21, 13.758], [7.731, 7.694, 16.038], [6.983, 9.563, 16.275], [1.145, 7.892, 16.123], [3.254, 8.111, 14.377], [9.823, 9.032, 13.753], [5.365, 4.606, 18.089], [1.359, 4.372, 17.078], [7.063, 10.433, 14.26]]}, "run_times": ["melt and quench of 2 cells with the learned potential PET-MAD, 64 runs (170 atoms): 2,002 to 7,638 s each on 4 vCPUs (AMD EPYC, Intel Xeon).", "r²SCAN relaxation, 128 runs (170 atoms): 120 to 1,322 s each on 16 vCPUs (AMD EPYC, Intel Xeon).", "HSE06 single point, 4 runs (170 atoms): 693 to 792 s each on 16 vCPUs (AMD EPYC)."]}